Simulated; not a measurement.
{"formula": "Rb4CePa3S12", "space_group": "Im-3m", "property": "Bader charges", "method": {"name": "r²SCAN+rVV10, with Bader's analysis of the density", "program": "our DFT code", "known_error": "In our tests on over 100 crystals, our DFT code's and VASP's mean charges of an element differed by 0.01 e in the median, and by about 0.3 e at most, in perchlorates, where our DFT code's match a calculation with all the electrons."}, "notes": ["A Bader charge is not an oxidation state: in a salt it's usually smaller, and in an alloy it also counts how the atoms share the space.", "Our own script averages the atoms' charges, and gives any maximum of the density on a bond between two like atoms of a non-metal or metalloid to those atoms.", "Electrons between the atoms, as in an electride, count as an atom's unless the density has a maximum there.", "The values leave out spin–orbit coupling.", "The remaining notes are on the crystal's structure and ground state.", "Few compounds of Pa have been made, so a missing competing phase is likelier than usual.", "r²SCAN leaves the 4f electron of trivalent Ce at the Fermi level, which can make an insulator a metal. A partly filled 4f shell has several states in r²SCAN, and a calculation can end in one that is up to 0.1 eV per atom above the lowest."], "values": {"mean_charges_e": {"Rb": 0.85, "Ce": 1.96, "Pa": 2.34, "S": -1.03}, "mean_basin_volumes_Å3": {"Rb": 28.8, "Ce": 18.1, "Pa": 18.4, "S": 32.9}}, "structure": {"cell": {"a": 10.524}, "sites": [["Rb", "8c", 0.25, 0.25, 0.25], ["Ce", "2a", 0, 0, 0], ["Pa", "6b", 0, 0.5, 0.5], ["S", "12d", 0.25, 0, 0.5], ["S", "12e", 0.2547, 0, 0]], "relaxed_in": "r²SCAN+rVV10", "starting_structure": "a calculated one from the Alexandria database"}, "ground_state": {"method": "r²SCAN+rVV10", "program": "our DFT code", "energy_above_hull_meV_per_atom": 56, "magnetic_order": "none"}, "notes_on_the_results": {"notes": ["The remaining notes are on the crystal's structure and ground state.", "The ground state's Fermi level lies about 0.2 eV below a gap of about 0.9 eV, with 1 hole between them for every 20 atoms."]}, "run_times": {"this_property": ["Our DFT code, r²SCAN+rVV10 single point with Bader charges (20 atoms, 6×6×6 k-mesh): 50 s on 16 vCPUs (Intel Xeon)."]}}